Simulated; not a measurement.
{"formula": "SrSnGe", "space_group": "P6_3/mmc", "property": "band gap", "method": {"name": "HSE06, without phonons or spin–orbit coupling, but for the values that name the coupling", "program": "dft", "known_error": "In our tests HSE06 closed several narrow gaps, of up to 0.3 eV, and an optical one of 0.75 eV. A zero can also be false where the real crystal has a lower symmetry."}, "caution": "The crystal's structure or ground state is in some doubt; see the notes after the results.", "values": {"band_gap_eV": 0.0, "band_gap_with_spin_orbit_eV": 0.0}, "structure": {"cell": {"a": 4.331, "c": 21.753}, "sites": [["Sr", "2a", 0, 0, 0], ["Sr", "2b", 0, 0, 0.25], ["Sn", "4f", "1/3", "2/3", 0.1432], ["Ge", "4f", "1/3", "2/3", 0.5914]], "relaxed_in": "r²SCAN", "starting_structure": "a calculated one from the Alexandria database"}, "ground_state": {"method": "r²SCAN", "program": "dft", "energy_above_hull_meV_per_atom": 49, "band_gap_eV": 0.0, "band_gap_with_spin_orbit_eV": 0.0, "magnetic_order": "none"}, "notes_on_the_results": {"notes": ["The valence and conduction bands overlap, by at least 0.64 eV.", "When HSE06 is made self-consistent with spin–orbit coupling, any gap is still under 0.05 eV.", "The remaining notes are on the crystal's structure and ground state.", "Another structure of this formula, one built by analogy with a form of BaSnGe, in space group P3m1, lies 45 meV per atom below the crystal."]}, "run_times": {"this_property": ["HSE06 single point with band energies (12 atoms, 98 k-points, bands at 5 k-points): 46 s on 16 vCPUs (AMD EPYC).", "HSE06+SOC single point with band energies (12 atoms, 98 k-points, bands at 2 k-points): 18 min on 16 vCPUs (Intel Xeon).", "Together these used 5.1 vCPU-hours."]}}